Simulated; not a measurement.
{"formula": "K2TlLaO4", "space_group": "P2/m", "property": "orbital make-up of the electronic states", "method": {"name": "r²SCAN, with Löwdin's projections of the states", "program": "our DFT code", "known_error": "In our tests on 61 crystals, our DFT code and VASP agreed within 0.05 eV on a centre and 1 point on a share nine times in ten, but another choice of orbitals often changes a share by 10 to 60% of itself, and typically moves a centre by 0.1 eV, or by 0.3 for an early metal's d and 0.7 for a metal's p."}, "notes": ["Our DFT code projects the states on free atoms' orbitals, made orthogonal by Löwdin's method, and our own script averages over energy, so counts and shares are approximate.", "A shell's centre is the mean energy of the middle 80% of its filled states, over all its element's atoms, and its marks are the means around their 10% and 90% points. Its count includes its share of the bonds, so a formally empty shell has one too.", "What a shell has below the lowest energy that is counted, as in the 2s bands of N, O and F, is left out, so its count can be short.", "Energies are from the valence-band top, and states are counted down to −12 eV, or −17 for K 3p and Tl 6s. A shell may have gaps between its marks, so its centre is a mean and needn't be a level. Weight in a distant band can pull a mark far out, and the centre too.", "The shares of the highest filled and the lowest empty state are means over any states that are degenerate with them. Those within 0.3 eV can differ, since a flatter band nearby can outweigh that state.", "The rest of the states lies in shells that aren't named, such as most elements' outer s, or in no orbital, as between the atoms. At the lowest empty state it is so large that the named shells are a poor description. Most metals' empty p shells aren't projected on, so their neighbours' counts and shares take in part of that weight.", "The d shell of La is wide enough to take in part of the neighbours' states, so its weight in the filled states can be too high.", "The f shell of La is empty in the free atom, so its count is mixed in from other states, and its weight in the filled states depends much on the projection.", "These states are calculated without spin–orbit coupling, which would split Tl 6p.", "The remaining notes are on the crystal's structure and ground state.", "The gap in r²SCAN is typically 20 to 30% too narrow, by our tests."], "structure": {"cell": {"a": 6.095, "b": 3.605, "c": 6.597, "beta": 108.87}, "sites": [["K", "1a", 0, 0, 0], ["K", "1e", 0.5, 0.5, 0], ["Tl", "1f", 0, 0.5, 0.5], ["La", "1g", 0.5, 0, 0.5], ["O", "2m", 0.2206, 0, 0.6989], ["O", "2n", 0.2634, 0.5, 0.2999]], "relaxed_in": "r²SCAN", "starting_structure": "a calculated one from the Alexandria database"}, "values": {"filled_shells": {"K 3p": {"electrons_per_atom": 5.9, "centre_eV": -12.24, "lower_mark_eV": -12.8, "upper_mark_eV": -11.8}, "Tl 6s": {"electrons_per_atom": 0.9, "centre_eV": -4.82, "lower_mark_eV": -5.3, "upper_mark_eV": -4.5}, "Tl 6p": {"electrons_per_atom": 0.7, "centre_eV": -2.06, "lower_mark_eV": -2.6, "upper_mark_eV": -1.3}, "La 5d": {"electrons_per_atom": 1.2, "centre_eV": -1.79, "lower_mark_eV": -3.9, "upper_mark_eV": -0.7}, "La 4f": {"electrons_per_atom": 0.3, "centre_eV": -0.7, "lower_mark_eV": -2.4, "upper_mark_eV": -0.2}, "O 2p": {"electrons_per_atom": 4.9, "centre_eV": -1.08, "lower_mark_eV": -2.8, "upper_mark_eV": -0.2}}, "shares_within_0.3_eV_of_the_valence_band_top_percent": {"O 2p": 91, "La 4f": 1, "La 5d": 1, "the rest": 7}, "shares_within_0.3_eV_of_the_conduction_band_bottom_percent": {"O 2p": 28, "Tl 6s": 27, "La 5d": 6, "the rest": 39}, "shares_of_the_highest_filled_state_percent": {"O 2p": 91, "La 4f": 2, "the rest": 7}, "shares_of_the_lowest_empty_state_percent": {"Tl 6s": 26, "O 2p": 23, "La 5d": 7, "the rest": 44}}, "ground_state": {"method": "r²SCAN", "program": "our DFT code", "energy_above_hull_meV_per_atom": 45, "magnetic_order": "none"}, "notes_on_the_results": {"notes": ["The highest energy at which K 3p holds most of the states is −11.70 eV, and the next band begins 1.65 eV above that."]}, "run_times": {"this_property": ["Our DFT code, r²SCAN single point with density of states (8 atoms, 140 k-points, 1,350-point k-mesh for the density of states): 17 s on 16 vCPUs (Intel Xeon)."]}}